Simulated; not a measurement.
{"formula": "Ba3Sr5Cu4Co4O24", "space_group": "Cm", "property": "Bader charges", "method": {"name": "r²SCAN+U (U = 2.3 eV on Co), with Bader's analysis of the density", "program": "our DFT code", "known_error": "In our tests on over 100 crystals, our DFT code's and VASP's mean charges of an element differed by 0.01 e in the median, and by about 0.3 e at most, in perchlorates, where our DFT code's match a calculation with all the electrons."}, "notes": ["Sites are numbered by element in the order of the structure's list, and are given only where an element's atoms differ by 0.05 e or more.", "A Bader charge is not an oxidation state: in a salt it's usually smaller, and in an alloy it also counts how the atoms share the space.", "Our own script averages the atoms' charges, and gives any maximum of the density on a bond between two like atoms of a non-metal or metalloid to those atoms.", "Electrons between the atoms, as in an electride, count as an atom's unless the density has a maximum there.", "The remaining notes are on the crystal's structure and ground state.", "r²SCAN+U can choose the wrong magnetic order, or give one to a crystal that really has none."], "caution": "The crystal's structure or ground state is in some doubt; see the notes after the results.", "values": {"mean_charges_e": {"Ba": 1.59, "Sr": 1.64, "Cu": 1.41, "Co": 1.73, "O": -1.06}, "charges_of_unlike_sites_e": {"Cu1": 1.41, "Cu2": 1.45, "Cu3": 1.4, "Co1": 1.72, "Co2": 1.79, "Co3": 1.71, "O1": -1.01, "O2": -1.06, "O3": -1.03, "O4": -1.06, "O5": -1.06, "O6": -1.07, "O7": -1.09, "O8": -1.05, "O9": -1.07, "O10": -1.09, "O11": -1.06, "O12": -1.05, "O13": -1.09, "O14": -1.04}, "mean_basin_volumes_Å3": {"Ba": 19.9, "Sr": 15.1, "Cu": 7.3, "Co": 7.0, "O": 11.6}}, "structure": {"cell": {"a": 11.027, "b": 11.028, "c": 7.742, "beta": 89.98}, "sites": [["Ba", "2a", 0, 0, 0], ["Ba", "4b", 0.2484, 0.2485, 0.9998], ["Sr", "2a", 0.0031, 0, 0.4943], ["Sr", "2a", 0.4954, 0, 0.0011], ["Sr", "2a", 0.4936, 0, 0.4932], ["Sr", "4b", 0.2486, 0.2445, 0.4936], ["Cu", "2a", 0.2485, 0, 0.2485], ["Cu", "2a", 0.2489, 0, 0.7457], ["Cu", "4b", 0.4978, 0.25, 0.2505], ["Co", "2a", 0.7467, 0, 0.2463], ["Co", "2a", 0.7465, 0, 0.7219], ["Co", "4b", 0.4978, 0.2497, 0.7445], ["O", "2a", 0.2502, 0, 0.4957], ["O", "2a", 0.2548, 0, 0.9988], ["O", "2a", 0.7473, 0, 0.0243], ["O", "2a", 0.744, 0, 0.4804], ["O", "4b", 0.1174, 0.3755, 0.2546], ["O", "4b", 0.1238, 0.1256, 0.2594], ["O", "4b", 0.1253, 0.1235, 0.7373], ["O", "4b", 0.13, 0.3842, 0.7477], ["O", "4b", 0.3659, 0.3821, 0.7353], ["O", "4b", 0.3748, 0.3717, 0.2637], ["O", "4b", 0.375, 0.1202, 0.7407], ["O", "4b", 0.3758, 0.1222, 0.2549], ["O", "4b", 0.4975, 0.247, 0.9815], ["O", "4b", 0.4999, 0.2474, 0.5111]], "relaxed_in": "r²SCAN+U (U = 2.3 eV on Co)", "starting_structure": "a calculated one from the Materials Project"}, "ground_state": {"method": "r²SCAN+U", "program": "our DFT code", "energy_above_hull_meV_per_atom": 138, "magnetic_order": "ferrimagnetic"}, "notes_on_the_results": {"notes": ["The remaining notes are on the crystal's structure and ground state.", "In its magnetic order, a distortion shifts atoms by up to 0.02 Å, which is averaged out in the structure that is given.", "The crystal comes out as a metal with its U, which suits insulators: a U favours moments, and an order of charges or orbitals that would open a gap can be missed."]}, "run_times": {"this_property": ["Our DFT code, r²SCAN+U single point with Bader charges (80 atoms, 120 k-points, spin-polarised): 16 min on 32 vCPUs (AMD EPYC)."]}}